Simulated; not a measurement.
{"formula": "Nb2SnC", "space_group": "P6_3/mmc", "property": "surface energy and work function", "of": {"face": "(1 0 -1 0)", "termination": "Sn (out of Nb2Sn), with 2 Nb (out of Nb2Sn) at 0.94 Å and 2 C at 1.88 Å beneath it as cut"}, "method": {"name": "r²SCAN on a slab", "program": "dft", "known_error": "In our r²SCAN tests, work functions were 0.2 eV too low on average and up to 0.7 (37 faces of 16 crystals), and five elements' mean surface energies within 21% of measurement; compounds' are untested."}, "notes": ["The surface stress is rough: in our test on one face of a metal, it went from 0.8 to 1.9 N/m with the mesh and the thickness.", "The cut isn't flat, but goes round some atoms.", "The cut breaks 26.7 Nb–Nb (2.95 to 3.26 Å), 8.9 Nb–C (2.20 Å), 8.9 Nb–Sn (2.98 Å) and 8.9 Sn–Sn (3.26 Å) bonds per nm², for the two new faces together.", "The slab is bare and stoichiometric. A learned potential (PET-OMat) chose its cut and starting positions, from which r²SCAN relaxed it. A reconstruction may have been missed, and no other thickness was tried.", "The values leave out spin–orbit coupling."], "structure": {"cell": {"a": 3.265, "c": 13.789}, "sites": [["Nb", "4f", "1/3", "2/3", 0.5824], ["Sn", "2c", "1/3", "2/3", 0.25], ["C", "2a", 0, 0, 0]], "relaxed_in": "r²SCAN", "starting_structure": "a calculated one from the Materials Project", "slab": {"atoms": 32, "thickness_A": 11.3, "surface_cell": {"a": 3.26, "b": 13.79, "gamma": 90.0}}}, "values": {"surface_energy_J_per_m2": 1.65, "work_function_eV": 3.72, "tensile_surface_stress_averaged_over_directions_N_per_m": 1.7, "outer_atoms_move_out_from_slab_middle_A": {"Sn": -0.03}}, "ground_state": {"method": "r²SCAN", "program": "dft", "energy_above_hull_meV_per_atom": 0, "magnetic_order": "none"}, "run_times": {"this_property": ["The learned potential PET-OMat, first guess at the structure, which DFT may not use (8 atoms): 10 s on 4 vCPUs (Intel Xeon).", "The learned potential PET-OMat, screening and relaxations of candidate slabs, 3 runs (at most 112 atoms): from 43 s (1 face) to 2.3 min (13 faces) on 16 vCPUs, summing to 3.9 min.", "r²SCAN relaxation in a fixed cell (8 atoms, 144 k-points, cell with vacuum, 5 steps): 23 s on 4 vCPUs (AMD EPYC).", "r²SCAN relaxation in a fixed cell, 2 runs (32 atoms, 36 k-points, cell with vacuum): 39 s (6 steps) and 2.4 min (7 steps) on 16 vCPUs (AMD EPYC).", "r²SCAN single point, 4 runs (8 atoms): from 6 s (1,445 k-points) to 1.9 min (1,632 k-points) on 4 vCPUs, summing to 3.2 min.", "r²SCAN single point, 2 runs (32 atoms, 68 k-points, cell with vacuum): 38 s to 2.2 min each on 16 vCPUs (AMD EPYC).", "Together these used 2.9 vCPU-hours.", "These runs were for 3 cuts of its faces together."]}}